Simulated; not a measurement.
{"formula": "Mn2CrS6", "space_group": "C2/m", "property": "magnetocrystalline anisotropy and orbital moments", "method": {"name": "r²SCAN with spin–orbit coupling, in the projected form, by second variation, summed by tetrahedra, without the spins' canting", "program": "dft", "known_error": "On 20 ferromagnetic metals in our tests, given their measured structures and orders, it had the measured easy direction for 16 and the anisotropy constant within a factor of two for 10, but another order can reverse its sign. r²SCAN has no unique form for spins that can tilt. On 60 random magnets with small cells, in the DFT code but with smearing, older PAW data and coarser k-meshes, the spin–orbit part in its multicollinear form, which we trust less, differed from the projected form's by a median of 21%, and had the other sign for 6."}, "notes": ["These values belong to the calculated collinear order, which may well not be the real one, and another order would have others.", "The anisotropy is for 0 K, and includes the dipolar energy. We haven't tested the orbital moments against measurements.", "An element's sites are numbered as they come in the structure.", "The remaining notes are on the crystal's structure and ground state.", "Without a U, r²SCAN+rVV10 can turn an insulating sulfide or selenide with moments into a metal, as r²SCAN did GaV₄S₈ in our tests, though most such metals had no gap in HSE06 either.", "r²SCAN+rVV10 can give a metal moments that are too large, or that the real one lacks, and can choose the wrong order."], "caution": "Some of these results are doubtful; see the notes after them.", "structure": {"cell": {"a": 14.836, "b": 3.344, "c": 6.859, "beta": 104.89}, "sites": [["Mn", "4i", 0.3339, 0, 0.6666], ["Cr", "2a", 0, 0, 0], ["S", "4i", 0.1653, 0, 0.096], ["S", "4i", 0.1698, 0, 0.5728], ["S", "4i", 0.4956, 0, 0.7538]], "relaxed_in": "r²SCAN+rVV10", "starting_structure": "a calculated one from the Alexandria database"}, "values": {"anisotropy_constant_MJ_per_m3": 0.014, "anisotropy_energy_meV_per_magnetic_atom": 0.0046, "easy_axis": "[0.52 0 1]", "hard_axis": "[−0.37 0 1]", "direction_is_clear_of_the_k_point_error": false, "spin_magnetisation_T": 0.57, "orbital_moments_μB": {"spins along [0.52 0 1]": {"Mn": 0.002, "Cr": -0.017, "S3": 0.004}, "spins along b": {"Mn": 0.003, "Cr": -0.02, "S3": 0.003}}}, "ground_state": {"method": "r²SCAN+rVV10", "program": "dft", "energy_above_hull_meV_per_atom": 48, "magnetic_order": "ferromagnetic"}, "notes_on_the_results": {"notes": ["Spin–orbit coupling is added to the collinear state by second variation. In r²SCAN the spin moments within atomic spheres are Mn 3.00, Cr 2.56, S1 −0.14, S2 −0.15, S3 −0.18 μB. The magnetic atoms are taken to be those of Mn and Cr.", "The easiest direction comes out as [0.52 0 1]. Spins along b cost 0.0046 meV per magnetic atom more, and along [−0.37 0 1], the hardest, 0.0511. The barrier between the first two is K = 0.0135 MJ/m³, to within about 0.0228 from the k-points and how they are summed. K is too near its error, so which direction is easier isn't settled.", "In meV per magnetic atom, the energy along b less that along [0.52 0 1] is made of −0.0025 from spin–orbit coupling in second variation with smearing, +0.0076 from removing the smearing and −0.0005 from the dipolar fields between the atoms (without a sample's shape). Half the change in each element's spin–orbit energy is Mn +0.0094, Cr −0.0185, S +0.0062. That splits what two elements cause together equally between them, and would add up to the first part if second order were exact. The shares leave out what removing the smearing adds, so they are at best a rough guide to which element causes the anisotropy.", "Orbital moments are means over a site's atoms, projected on orthogonalised (Löwdin) atomic orbitals, in second variation, and positive where parallel to the atom's spin.", "The anisotropy field 2|K|/M would be 0.059 T and the hardness 0.23, but no field, magnetic hardness or energy product is given as a value, since K's sign isn't settled.", "The elements' parts nearly cancel, so second variation may be far off a self-consistent result.", "The dipolar part is summed over the spin density of the run without spin–orbit coupling. It leaves out each atom's field on itself, taking an atom to be all the points that lie nearest to it.", "In its projected form, r²SCAN sees the spin density only along the direction that is being tested, so a tilt of the spins away from that direction has no exchange field. Symmetry lets the spins cant when they lie along some of these directions. The projected form leaves out the energy of that canting, which can exceed the whole anisotropy, and reverse its sign.", "The finest k-mesh has 2,160 points. The directions' energies are summed on it by tetrahedra, which have no smearing but converge more slowly with the k-mesh. The density, the spin and orbital moments and the elements' shares have a Gaussian smearing of 0.1 eV. The PAW data and the cutoff, of 528 eV, are the defaults of the DFT code."]}, "run_times": {"this_property": ["r²SCAN single point (9 atoms, 270 k-points, spin-polarised): 25 s on 4 vCPUs (Intel Xeon).", "NumPy and SciPy, dipolar sum over the spin density: 5 s on 4 vCPUs (Intel Xeon).", "r²SCAN single point with force-theorem magnetic anisotropy, continued from the converged state (9 atoms, 270 k-points, 2,160-point k-mesh for the non-self-consistent bands, spin-polarised): 3.4 min on 4 vCPUs (Intel Xeon).", "Together these used 16 vCPU-minutes."]}}